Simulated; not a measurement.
{"material": "amorphous B₆₁Si₃₉ at 1.926 g/cm³", "family": "covalent amorphous films", "design": {"base": "B", "second": "Si", "second_percent": 39, "third": null, "third_percent": 0, "fourth": null, "fourth_percent": 0, "packing": 81}, "method": "VASP, version 6.6.1. Learned potentials (NEP89, and with Si also a NEP fitted to PBEsol) cool six melts of 100 to 155 atoms at the design's density, with springs that keep H₂, N₂ and O₂ from forming, and with Si also keep O from bonding to C or H. Each melt is cooled at four rates, and PET-MAD anneals the lowest in energy of those with no crystallites or stacked layers, so a design can end amorphous only because it was cooled faster. r²SCAN+rVV10 (PAW, one k-point) relaxes each glass's atoms at 0 K, and gives its stresses under strains of 1.5%, in which the potential proposes how the ions follow. Directions in which it slides are pinned, which can raise a modulus and lower κ, and a cell over 1.6 times as stiff as the median is left out. On four cells, r²SCAN gives the spectrum of independent electrons, whose empty bands are raised by HSE06's shift, and a finite field gives ε∞ and the Born charges, for κ. Where those miss their sum rule by over 0.015 e an atom the field is run again, and one that stays over 0.1 is left out. The index is from that ε∞, with the spectrum's dispersion. A cell has no ε∞ where its r²SCAN gap at the field's one k-point is under 0.25 eV, or where ε∞ differs by over 1.4 times between axes, is over 20, or lies far above its own spectrum's sum. Each cell's numbers of atoms are rounded so that it has an even number of electrons. The random starts are fixed, so a design always gives the same cells, and designs a point or two apart often share some.", "check_against_measurements": {"summary": "Against measurements on deposited films, at their measured densities, this method's mean error, and its root-mean-square error in a change, were: Young's modulus 15% high and 31% (9 cases, and 4 with no value); index 31% high and 76% (10 cases, and 7 with no value); dielectric constant κ 4% low and 23% (13 cases, and 1 with no value). Over amorphous materials of all sorts, they were 1% high and 2% for 50 bond lengths, and 1% high and 13% for 53 coordination numbers. The index did no better than predicting no change. No formation energy or thermal conductivity was compared.", "properties": {"Young's modulus": {"bar": "missed, with an error in a change of 31%, against a bar of 22% and 143% for predicting no change", "least_change_taken_as_resolved": "37%"}, "dielectric constant κ": {"bar": "missed, with an error in a change of 23%, against a bar of 15% and 40% for predicting no change", "least_change_taken_as_resolved": "27%"}, "mean bond length": {"bar": "missed, with an error in a change of 2.7% among films, against a bar of 2% and 22% for predicting no change", "least_change_taken_as_resolved": "4%"}, "mean coordination number": {"bar": "missed, with an error in a change of 13% (15% among films), against a bar of 10% and 69% for predicting no change", "least_change_taken_as_resolved": "17%"}}, "failed": {"refractive index": "an error in a change of 76%, against a bar of 3.5% and 18% for predicting no change"}}, "no_result": "Too few cells gave a relaxed glass. At this density 4 of the 6 melts ended with a large hole, or with no network that runs through the cell in all three directions, and are left out. Cell 2 gave no response to a field. Its ε∞ was very uneven or far too large, as a level in the gap can make it, and is left out.", "run_times": ["melt and quenches on learned NEPs in LAMMPS, and an anneal on PET-MAD-S 1.6, 6 runs (98 to 102 atoms): 2,717 to 4,788 s each on 4 vCPUs (AMD EPYC, Intel Xeon).", "r²SCAN+rVV10 relaxation in VASP, 2 runs (102 atoms): 828 to 894 s each on 16 vCPUs (AMD EPYC).", "r²SCAN response to a field in VASP (102 atoms): 831 s on 16 vCPUs (Intel Xeon).", "r²SCAN+rVV10 force constants in VASP (102 atoms): 685 s on 16 vCPUs (AMD EPYC).", "r²SCAN+rVV10 elastic constants in VASP, 2 runs (102 atoms): 1,015 to 1,150 s each on 16 vCPUs (AMD EPYC, Intel Xeon).", "HSE06 levels in VASP (102 atoms): 74 s on 16 vCPUs (AMD EPYC).", "r²SCAN optical spectrum in VASP (102 atoms): 318 s on 16 vCPUs (AMD EPYC)."]}